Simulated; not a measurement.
{"formula": "La2Ni3RuSb4", "space_group": "P-4m2", "property": "magnetic ground state among collinear orders", "method": {"name": "r²SCAN", "program": "dft", "known_error": "On metals of V to Ni other than oxides and halides in our tests, it told rightly whether a magnet has a net moment or is an antiferromagnet in 82 of 96, made strong magnets' net moments 14% too large on average, and gave moments to 13 of 22 that have no magnetic order. Its competing phases and elements may have used any of our builds. Put on one zero, their energies agreed within 0.13 meV per atom in nine of ten, but about one magnetic run in fifty ended in another state."}, "notes": ["The moments are spins alone, and a site's is that within a sphere whose radius is about 0.4 of its atom's shortest bond.", "A label such as Ni1 counts that element's sites, in the structure's order.", "The values with spin–orbit coupling rest on a further run, with no atom moved and the spins started along c. All the others leave it out.", "The polarisation is averaged over about 0.1 eV.", "Moments that are too large can reverse the polarisation's sign, as they do in iron.", "In our tests r²SCAN made most magnetic metals' net moments too large, a few by over half. A weak moment can be several times too large, and even a large one may not be real.", "The magnetic orders were compared without spin–orbit coupling, which is strong on Ru, and can change which is lowest."], "caution": "Some of these results are doubtful; see the notes after them.", "structure": {"cell": {"a": 4.503, "c": 10.184}, "sites": [["La", "2g", 0, 0.5, 0.2443], ["Ni", "1a", 0, 0, 0], ["Ni", "2g", 0, 0.5, 0.6181], ["Ru", "1b", 0.5, 0.5, 0], ["Sb", "1c", 0.5, 0.5, 0.5], ["Sb", "1d", 0, 0, 0.5], ["Sb", "2g", 0, 0.5, 0.8666]], "relaxed_in": "r²SCAN", "starting_structure": "a calculated one from the Alexandria database"}, "values": {"magnetic_order": "ferromagnetic", "kind_of_order_is_decided_in_this_method": false, "net_moment_μB_per_formula_unit": 1.04, "magnetisation_T": 0.059, "site_moments_μB": {"Ni1": 0.48, "Ru": 0.62}, "spin_polarisation_at_fermi_level_percent": 6, "with_spin_orbit": {"sizes_of_spin_moments_μB": {"Ni": {"from": 0.02, "to": 0.47}, "Ru": 0.61}, "net_spin_moment_μB_per_formula_unit": 1.01}, "without_it_on_the_same_k_points": {"sizes_of_spin_moments_μB": {"Ni": {"from": 0.02, "to": 0.48}, "Ru": 0.61}, "net_spin_moment_μB_per_formula_unit": 1.02}, "list_of_orders": [{"order": "spins opposed in none of the Ni1–Ni1 pairs at 4.50 Å, none of the Ru–Ru pairs at 4.50 Å and all of the Ni1–Ni1 pairs at 10.18 Å", "energy_meV_per_magnetic_atom": -1.4}, {"order": "parallel spins", "energy_meV_per_magnetic_atom": 0}, {"order": "spins opposed in all of the Ru–Ru pairs at 4.50 Å (no moment on Ni)", "energy_meV_per_magnetic_atom": 12.7}]}, "ground_state": {"method": "r²SCAN", "program": "dft", "energy_above_hull_meV_per_atom": 46}, "notes_on_the_results": {"notes": ["By their coarse meshes of k-points, the list's energies can be several meV off.", "The magnetic order is undecided, since the lowest states are too close to rank with confidence. One of them has opposed spins and no net moment, and the values are for another.", "This is the lowest state found from 13 collinear starts. The list's distances and energies, per magnetic atom, are from rougher runs with fewer k-points, on the structure relaxed from parallel spins. With the full k-points, and relaxed only where that promised a gain, the best other state lies 0.2 meV per magnetic atom higher. The list leaves out further states, from +34 up. The atoms that count as magnetic here are 1/3 of the Ni and all of the Ru."]}}